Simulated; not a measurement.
{"formula": "KBr", "space_group": "Fm-3m", "property": "the optical frequencies, with the atoms that move in each", "method": {"name": "lattice dynamics at Γ, starting from the crystal as relaxed in vdW-DF-cx", "program": "VASP 6.6.1", "run_in": "vdW-DF-cx", "as_run": ["VASP calculated the vibrations at Γ from displacements in vdW-DF-cx, for the relaxed crystal."], "in_general": "The harmonic frequencies at the zone centre of the primitive cell are calculated in the ground state's own method and magnetic order, for a metal or an insulator. They leave out the longitudinal shift, anharmonicity and the rest of the zone, so they can't show that a crystal is stable. Against 15 or more crystals' measurements, r²SCAN's and HSE06's highest frequency was typically 2 or 3% off, more if soft. Our DFT code gives the force constants, or VASP the forces on displaced atoms, from which our own scripts take them. The scripts impose the crystal's symmetry and the acoustic sum rule, and find the modes."}, "notes": ["VASP calculated the vibrations at Γ from displacements in vdW-DF-cx, for the relaxed crystal."], "values": {"lowest_optical_vibration_at_Γ_in_cm⁻¹": 113, "highest_vibration_at_Γ_without_the_longitudinal_shift_in_cm⁻¹": 113}, "structure": {"cell": {"a": 6.601}, "sites": [["K", "4a", 0, 0, 0], ["Br", "4b", 0.5, 0.5, 0.5]], "relaxed_in": "vdW-DF-cx", "starting_structure": "a measured one from the Crystallography Open Database"}, "notes_on_the_results": {"notes": ["Optical vibrations at Γ in cm⁻¹: 113 (×3). Its kinetic energy is 67% K and 33% Br. In a polar crystal these are the transverse frequencies.", "Each element's frequency in cm⁻¹, if one of its atoms moved in every primitive cell, all in step, with the other atoms held, as a root mean square over sites and directions: K 93 and Br 65. The root mean square of all the frequencies at Γ, with the three acoustic ones as zero, is 80 cm⁻¹."]}, "run_times": {"this_calculation": ["VASP, vdW-DF-cx forces in one displaced cell for Γ phonons, 2 runs (2 atoms, 5×5×5 k-mesh): 22 to 29 s each on 16 vCPUs."]}}